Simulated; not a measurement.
{"material": "amorphous Sn₈₀In₁₂Si₈ oxide", "nominal_atomic_percent": {"In": 4.08, "O": 65.99, "Si": 2.72, "Sn": 27.21}, "how_its_cells_were_made": "The learned potential PET-MAD-S 1.6 cooled 6 melts of about 100 atoms (starting temperature 3400 to 3900 K) at 74 to 86 K/ps, with its pressure corrected to DFT's, to 45% of their starting temperature, and then to 300 K in a few ps. VASP, in r²SCAN+rVV10 without spin, then relaxed each glass's atoms and volume at 0 K. Springs kept the hot anions from pairing. So fast a quench leaves more disorder than a real glass has, and the composition may really crystallise or unmix.", "cell": "Number 3 of 6. One cell's values scatter about the glass's.", "atoms_in_the_cell": {"In": 4, "O": 66, "Si": 2, "Sn": 28}, "structure": {"method": "A learned potential's quench, last relaxed in r²SCAN+rVV10 by our DFT code.", "cubic_cell_side_angstrom": 10.819, "positions_angstrom": {"In": [[0.9, 10.37, 9.45], [6.31, 10.42, 5.42], [5.21, 5.1, 7.39], [7.45, 6.89, 5.41]], "O": [[3.33, 1.0, 2.46], [2.96, 10.6, 10.16], [5.85, 3.21, 6.74], [6.29, 4.41, 1.32], [9.84, 10.3, 7.99], [8.06, 8.6, 6.81], [8.77, 0.25, 10.62], [4.43, 0.77, 5.64], [1.52, 0.72, 4.56], [10.6, 4.73, 8.15], [4.36, 8.92, 1.18], [4.42, 1.67, 8.65], [7.62, 10.04, 1.61], [4.43, 9.2, 8.27], [9.65, 7.08, 8.6], [4.06, 6.02, 0.87], [7.8, 1.79, 1.77], [10.66, 9.65, 5.62], [1.57, 5.09, 0.88], [5.51, 5.55, 5.1], [5.72, 8.35, 6.0], [10.02, 0.02, 2.92], [7.34, 0.91, 6.84], [1.98, 3.59, 9.07], [4.83, 4.9, 9.47], [8.41, 4.71, 6.4], [4.92, 3.0, 3.26], [10.03, 3.11, 0.05], [7.44, 8.47, 3.91], [10.08, 1.94, 5.46], [2.37, 3.39, 3.19], [3.58, 3.02, 0.82], [3.14, 8.89, 5.42], [10.24, 8.84, 10.39], [7.72, 5.77, 3.69], [9.68, 7.38, 5.19], [7.59, 2.95, 4.34], [6.88, 6.37, 7.52], [10.58, 5.76, 3.05], [0.93, 4.63, 5.54], [2.49, 6.61, 3.87], [1.09, 8.45, 8.59], [5.22, 10.12, 3.66], [6.09, 7.65, 9.8], [6.71, 10.18, 8.85], [0.77, 0.07, 0.71], [0.51, 1.31, 8.46], [1.8, 8.07, 0.72], [1.87, 2.29, 6.45], [3.67, 6.75, 6.97], [10.59, 2.83, 3.02], [1.09, 7.04, 6.56], [7.14, 1.87, 10.17], [2.04, 10.44, 7.38], [5.69, 0.24, 0.47], [2.39, 9.29, 2.94], [7.65, 4.93, 9.86], [10.0, 6.09, 0.44], [4.9, 7.34, 3.17], [3.42, 4.22, 6.84], [8.77, 4.4, 1.86], [7.06, 7.2, 1.36], [8.91, 2.56, 8.2], [8.08, 0.15, 4.49], [2.07, 6.15, 9.25], [9.77, 8.29, 2.45]], "Si": [[3.58, 2.66, 2.38], [7.28, 0.61, 0.64]], "Sn": [[8.28, 0.63, 8.64], [3.91, 2.25, 6.89], [10.07, 8.41, 7.18], [2.65, 10.25, 1.23], [0.54, 7.15, 10.24], [7.87, 3.42, 0.38], [0.57, 0.59, 6.46], [10.79, 4.31, 1.6], [8.81, 6.5, 2.12], [9.25, 9.34, 4.16], [8.97, 1.68, 3.51], [0.04, 3.03, 9.09], [3.16, 7.4, 2.02], [9.83, 9.9, 1.15], [6.31, 4.37, 3.45], [6.34, 8.34, 8.01], [4.83, 10.8, 9.51], [1.11, 2.79, 4.6], [4.21, 7.18, 5.03], [7.81, 2.81, 6.38], [1.75, 5.17, 7.47], [6.1, 8.86, 2.31], [8.65, 5.44, 8.22], [0.63, 6.41, 4.68], [2.72, 8.56, 7.38], [5.94, 6.02, 0.02], [3.29, 10.59, 4.25], [3.08, 4.59, 10.49]]}}, "density": {"method": "The volume that VASP's r²SCAN+rVV10 gave after the learned potential's quench.", "known_error": "It was 4% from the measured density (root mean square) in 45 oxide glasses and dense films.", "g_per_cm3": 6.42}, "thermal_conductivity": {"method": "Calculated by the harmonic theory of Allen and Feldman, in r²SCAN+rVV10 without spin, by our plane-wave PAW DFT code. That relaxed the cell's atoms again at its volume, to 0.003 eV/Å, and found its force constants by perturbation theory, at 500 eV and Γ. They were interpolated to 4×4×4 wavevectors, with the long-ranged forces of the Born charges. A mode's diffusivity sums its couplings to the others by the heat flux, and we gave that sum's delta function a Gaussian's standard deviation of 1.1 meV, which is four spacings of the lower half of the modes. The modes have Bose–Einstein statistics, and the structure is frozen at every temperature. Anharmonicity, the long free paths of sound waves, any electrons' heat and a film's interfaces are left out.", "known_error": "It usually reads low, and it failed its check on films. For about 55 bulk oxide glasses at room temperature, it gave a median 0.8 of the measured value, and 0.65 to 1.1 for eight in ten. About a quarter of those were measured as diffusivities, which we multiplied by our own heat capacities. For 19 oxide and nitride films the median was 0.8 too, but that range was 0.5 to 1.6, and it predicted the changes between one laboratory's films no better than assuming none. In–Zn and In–Ga–Zn oxides read 0.45 to 0.75, and no oxide of Hf or Zr could be checked. Other temperatures are nearly unchecked, and the cold values can be much lower still, as Si₃N₄'s was at 100 K.", "at_300_k_w_per_m_k": 0.783, "along_x_y_and_z_at_300_k_w_per_m_k": [0.772, 0.761, 0.816], "by_temperature_w_per_m_k": {"100 K": 0.422, "150 K": 0.563, "200 K": 0.663, "250 K": 0.733, "300 K": 0.783, "400 K": 0.845, "500 K": 0.879, "600 K": 0.899}}, "dielectric_response": {"method": "Perturbation theory in r²SCAN+rVV10 by our DFT code, on a shifted 2×2×2 mesh, with the ions' part from the harmonic modes at Γ. One soft mode can dominate that part in a cell.", "known_error": "These weren't themselves checked against measurements. In 356 oxide cells both constants were a median 2% above those of a method in VASP, whose static constant erred by about 25% against measured oxides. That one was 1.6 to 1.8 times too high for five of nine films with much La or Zr, and only 0.4 to 0.6 of the four highest measured constants, those of Nb₂O₅, SrTa₂O₆, LaLuO₃ and a bismuth borate.", "electronic_dielectric_constant": 4.23, "static_dielectric_constant": 14.8, "mean_born_charges_e": {"In": 3.4, "O": -2.08, "Si": 3.61, "Sn": 4.15}}, "run_times": ["r²SCAN+rVV10 relaxation, perturbation theory with a field and Allen–Feldman sums in our DFT code (100 atoms): 718 s on 16 vCPUs (AMD EPYC)."]}